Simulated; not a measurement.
{"material": "amorphous Si₆₁Ti₁₈P₁₄Zr₇ oxide", "nominal_atomic_percent": {"O": 67.43, "P": 4.56, "Si": 19.87, "Ti": 5.86, "Zr": 2.28}, "how_its_cells_were_made": "The learned potential PET-MAD-S 1.6 cooled 6 melts of about 99 atoms (starting temperature 3600 to 4200 K) at 79 to 92 K/ps, with its pressure corrected to DFT's, to 45% of their starting temperature, and then to 300 K in a few ps. VASP, in r²SCAN+rVV10 without spin, then relaxed each glass's atoms and volume at 0 K. Springs kept the hot anions from pairing. So fast a quench leaves more disorder than a real glass has, and the composition may really crystallise or unmix.", "cell": "Number 4 of 6. One cell's values scatter about the glass's.", "atoms_in_the_cell": {"O": 66, "P": 4, "Si": 20, "Ti": 6, "Zr": 2}, "structure": {"method": "A learned potential's quench, last relaxed in r²SCAN+rVV10 by our DFT code.", "cubic_cell_side_angstrom": 11.255, "positions_angstrom": {"O": [[5.3, 2.11, 7.09], [0.79, 2.42, 8.56], [1.29, 11.11, 2.22], [8.77, 11.09, 11.03], [2.08, 2.01, 6.16], [3.7, 0.82, 1.94], [10.37, 9.35, 6.7], [4.49, 11.05, 9.82], [4.9, 5.4, 10.33], [0.48, 5.1, 1.61], [9.15, 4.5, 5.61], [0.32, 6.37, 3.9], [7.0, 0.92, 9.36], [8.75, 7.86, 0.07], [1.67, 4.23, 4.86], [8.15, 3.62, 7.75], [3.16, 9.67, 0.98], [9.07, 6.31, 2.2], [6.63, 10.74, 2.29], [7.72, 5.98, 7.03], [5.59, 2.43, 2.77], [2.74, 0.79, 8.35], [10.53, 4.4, 8.61], [1.49, 7.56, 1.89], [0.39, 0.3, 7.14], [10.02, 0.14, 2.83], [2.22, 9.67, 9.23], [4.06, 4.26, 6.01], [5.51, 4.56, 8.1], [9.5, 4.16, 0.44], [3.21, 2.62, 3.81], [0.65, 3.9, 10.59], [4.34, 7.0, 1.18], [4.74, 2.62, 9.69], [1.77, 9.39, 6.61], [10.8, 6.35, 10.73], [6.93, 9.9, 4.73], [7.01, 3.76, 10.24], [7.72, 8.51, 2.39], [7.32, 4.22, 2.45], [5.14, 4.37, 1.28], [2.17, 0.42, 11.0], [5.67, 10.89, 7.36], [5.34, 8.36, 3.44], [2.46, 6.91, 10.56], [9.0, 10.72, 8.47], [9.29, 2.04, 9.63], [3.76, 6.88, 4.82], [7.93, 8.59, 7.12], [8.63, 7.15, 4.89], [1.17, 7.4, 8.31], [9.76, 3.84, 3.08], [9.72, 8.16, 8.97], [0.43, 10.52, 4.67], [4.38, 9.17, 5.58], [6.07, 7.32, 5.63], [6.77, 6.42, 0.88], [3.54, 7.69, 7.99], [2.7, 5.46, 2.82], [0.67, 1.77, 3.93], [4.72, 0.57, 4.44], [6.69, 4.01, 5.84], [8.31, 2.09, 1.51], [8.58, 5.76, 9.63], [5.22, 4.76, 3.71], [1.84, 4.65, 8.51]], "P": [[7.98, 4.53, 6.55], [0.61, 3.88, 9.02], [5.82, 3.95, 2.6], [4.85, 7.91, 4.88]], "Si": [[7.65, 7.36, 6.13], [1.8, 2.64, 4.7], [2.91, 11.08, 9.66], [2.2, 8.65, 7.96], [8.79, 3.58, 1.86], [5.52, 4.02, 9.63], [8.57, 0.59, 9.59], [2.56, 11.15, 1.24], [5.33, 3.66, 6.77], [1.26, 6.12, 2.6], [9.44, 7.03, 10.09], [5.3, 5.87, 0.58], [1.5, 1.39, 7.51], [10.97, 4.94, 0.24], [6.64, 9.41, 3.2], [0.26, 0.27, 3.41], [9.24, 9.24, 7.86], [0.39, 10.2, 6.25], [4.29, 1.53, 3.25], [8.06, 7.26, 1.4]], "Ti": [[3.37, 4.99, 4.46], [5.36, 1.06, 8.73], [8.68, 3.86, 9.53], [2.84, 7.9, 0.78], [5.51, 10.69, 5.68], [2.55, 6.38, 8.87]], "Zr": [[8.43, 0.18, 1.64], [9.74, 5.69, 3.98]]}}, "density": {"method": "The volume that VASP's r²SCAN+rVV10 gave after the learned potential's quench.", "known_error": "It was 4% from the measured density (root mean square) in 45 oxide glasses and dense films.", "g_per_cm3": 2.58}, "thermal_conductivity": {"method": "Calculated by the harmonic theory of Allen and Feldman, in r²SCAN+rVV10 without spin, by our plane-wave PAW DFT code. That relaxed the cell's atoms again at its volume, to 0.003 eV/Å, and found its force constants by perturbation theory, at 500 eV and Γ. They were interpolated to 4×4×4 wavevectors, with the long-ranged forces of the Born charges. A mode's diffusivity sums its couplings to the others by the heat flux, and we gave that sum's delta function a Gaussian's standard deviation of 1.5 meV, which is four spacings of the lower half of the modes. The modes have Bose–Einstein statistics, and the structure is frozen at every temperature. Anharmonicity, the long free paths of sound waves, any electrons' heat and a film's interfaces are left out.", "known_error": "It usually reads low, and it failed its check on films. For about 55 bulk oxide glasses at room temperature, it gave a median 0.8 of the measured value, and 0.65 to 1.1 for eight in ten. About a quarter of those were measured as diffusivities, which we multiplied by our own heat capacities. For 19 oxide and nitride films the median was 0.8 too, but that range was 0.5 to 1.6, and it predicted the changes between one laboratory's films no better than assuming none. In–Zn and In–Ga–Zn oxides read 0.45 to 0.75, and no oxide of Hf or Zr could be checked. Other temperatures are nearly unchecked, and the cold values can be much lower still, as Si₃N₄'s was at 100 K.", "at_300_k_w_per_m_k": 0.72, "along_x_y_and_z_at_300_k_w_per_m_k": [0.59, 0.748, 0.822], "by_temperature_w_per_m_k": {"100 K": 0.387, "150 K": 0.517, "200 K": 0.606, "250 K": 0.671, "300 K": 0.72, "400 K": 0.791, "500 K": 0.837, "600 K": 0.867}}, "dielectric_response": {"method": "Perturbation theory in r²SCAN+rVV10 by our DFT code, on a shifted 2×2×2 mesh, with the ions' part from the harmonic modes at Γ. One soft mode can dominate that part in a cell.", "known_error": "These weren't themselves checked against measurements. In 356 oxide cells both constants were a median 2% above those of a method in VASP, whose static constant erred by about 25% against measured oxides. That one was 1.6 to 1.8 times too high for five of nine films with much La or Zr, and only 0.4 to 0.6 of the four highest measured constants, those of Nb₂O₅, SrTa₂O₆, LaLuO₃ and a bismuth borate.", "electronic_dielectric_constant": 2.61, "static_dielectric_constant": 5.78, "mean_born_charges_e": {"O": -1.79, "P": 3.86, "Si": 3.45, "Ti": 4.16, "Zr": 4.33}}, "run_times": ["r²SCAN+rVV10 relaxation, perturbation theory with a field and Allen–Feldman sums in our DFT code (98 atoms): 599 s on 16 vCPUs (AMD EPYC)."]}